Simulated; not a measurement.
{"subject": "a clean grain boundary", "material": "Os (hcp)", "boundary": "(10-15)[1-210] symmetric tilt boundary", "method": "Plane-wave PAW DFT in our DFT code, at 0 K, without vibrations or spin–orbit coupling. The cell is a periodic bicrystal of 60 atoms, with two equivalent boundaries about 12 Å apart. r²SCAN relaxed its atoms (to 0.01 eV/Å, from a shaken start in place of the program's test for saddles) and its third vector, with the other two held at r²SCAN's bulk lattice. The boundary's energy is the bicrystal's excess over the perfect crystal, on the same k-points in the plane. The work of separation is the energy to part one boundary into two faces in the same repeat, so it has no plastic work and no larger reconstruction. The faces are as the cut leaves them, and may keep part of the boundary. r²SCAN relaxed the faces on a coarser mesh, and their energy is on the bicrystal's. The values in PBEsol and RPBE are single points on r²SCAN's structures, scaled evenly to each method's own bulk volume. The bicrystal's mesh has 102 k-points, a Gaussian smearing of 0.15 eV is extrapolated to none, and the smooth cutoff's middle is 540 eV in r²SCAN, 450 eV in PBEsol and 450 eV in RPBE. The search for lower electronic states was on for these energies.", "search": "Potentials only proposed the structures. 1,023 trials, many with annealing, varied the grains' slide and the boundary's number of atoms, in repeats of up to 2 coincidence cells. Most ran on the learned potential NEP89, and the learned potential PET-MAD ranked the best. The first two searches, which were independent, ended on the same energy. r²SCAN relaxed 3 candidates, and this is the lowest that ended soundly, or the simplest within 0.003 J/m² plus 0.7% of it. The cut is the weakest that the potential found among 44 flat and wavy ones, with the two weakest compared in r²SCAN.", "lab_check": "This sort missed its lab check, of clean boundaries in metals. The median of three of our higher-energy boundaries stood for a polycrystal. The energies were measured hot, and ours are at 0 K. Works of separation are unchecked.", "our_tests": "These are of samples from all our crystals. Of 62 boundaries searched again, about three times as long and from other seeds, 4 fell by 3 to 5% in energy and no other by over 1%. In 30, grains 1.7 times as thick changed the energy by 1.3% on average (at most 6.5%), and the excess volume by 0.03 Å (10% of its mean). Relaxing 13 again, with no symmetry and the program's own tolerances and test for saddles, left 12 within 0.5%, while one grain of the other transformed. On six, VASP's r²SCAN was within 3% of our DFT code's in the work of separation, and in the energy within 4%, or 0.003 J/m² for a twin of 0.02.", "geometry": {"relation": "The upper grain is the lower one turned by 180° about the boundary's normal.", "disorientation_deg": 40, "lower_grain's_directions": {"x": "[1-210]", "y": "[50-5-2]"}, "r²SCAN_lattice_constants_A": [2.738, 2.738, 4.318], "in_series": ["symmetric tilt about [1-210], at 40° (the tilt angle, which is 0° on (0001))"]}, "boundary_energy_J_m2": {"r²SCAN": 2.269, "PBEsol": 2.365, "RPBE": 2.086}, "work_of_separation_J_m2": {"r²SCAN": 5.18, "PBEsol": 5.5, "RPBE": 4.4}, "agreement": "The methods agree on the sign of the boundary's energy, and span 12% of r²SCAN's value. The methods agree on the sign of the work of separation, and span 21% of r²SCAN's value.", "r²SCAN_plain_faces": {"about": "r²SCAN relaxed the perfect crystal's slab, 14 Å thick or more and in its smallest repeat, at the flat cut on this plane that the potential found weakest. Where the grains' planes differ, it's the mean of their two slabs. The work to those faces is the work of that cleaving less the boundary's energy.", "work_of_cleaving_the_perfect_crystal_J_m2": 7.47, "work_of_separation_to_those_faces_J_m2": 5.2}, "r²SCAN_form": {"about": "A bond joins atoms within 3.28 Å. An atom is disturbed if its nearest shells, of twelve or more atoms, lie, as a root mean square, over a tenth of the shortest bond from their places in either grain. A hole's radius is the distance from its middle to the nearest nucleus. Counts are for one boundary.", "excess_volume_A3_per_A2": 0.29, "repeat_in_coincidence_cells": 1, "repeat's_area_A2": 34.5, "the_boundary's_plane_is": "no mirror or glide plane", "disturbed_atoms_per_nm2": 34.7, "net_bonds_missing_per_nm2": 14.5, "bonds_cut_in_separation_per_nm2": 40.5, "shortest_distances_A": {"bicrystal": {"Os–Os": 2.45}, "bulk": {"Os–Os": 2.68}}, "roomiest_hole's_radius_A": {"bicrystal": 2.14, "bulk": 1.91}}, "r²SCAN_sites": {"about": "The 12 most disturbed of the boundary's unlike sites, and then the bulk's.", "columns": ["element", "height_over_the_boundary_A", "in_each_repeat", "bonds", "shortest_bond_A", "mean_bond_A", "voronoi_volume_A3", "bader_charge_e"], "rows": [["Os", -0.47, 1, 11, 2.61, 2.75, 15.6, 0.02], ["Os", 0.79, 1, 11, 2.65, 2.75, 15.5, -0.01], ["Os", -0.33, 1, 11, 2.57, 2.7, 14.5, -0.05], ["Os", -1.35, 1, 10, 2.45, 2.65, 14.3, -0.01], ["Os", 0.71, 1, 11, 2.45, 2.76, 15.3, -0.01], ["Os", -1.04, 1, 11, 2.65, 2.72, 15.2, -0.02], ["Os", -1.91, 1, 11, 2.64, 2.69, 14.6, 0.0], ["Os", 1.65, 1, 11, 2.59, 2.69, 14.3, -0.05], ["Os", 1.73, 1, 11, 2.52, 2.63, 13.3, -0.02], ["Os", 2.27, 1, 11, 2.64, 2.73, 15.5, 0.02], ["Os", -1.87, 1, 13, 2.64, 2.8, 14.9, -0.01], ["Os", 2.31, 1, 12, 2.7, 2.79, 15.5, -0.01], ["Os", "bulk", null, 12, 2.68, 2.71, 14.0, 0.0]]}, "r²SCAN_other_forms": [{"repeat_in_coincidence_cells": 1, "boundary_energy_J_m2": 2.327, "excess_volume_A3_per_A2": 0.33}, {"repeat_in_coincidence_cells": 1, "boundary_energy_J_m2": 2.36, "excess_volume_A3_per_A2": 0.3}], "r²SCAN_structure": {"about": "The relaxed bicrystal, in Cartesian Å. One boundary lies at z = 12.46, and the other at about 0.", "cell": [[2.738, 0.0, 0.0], [1.369, 12.618, 0.0], [0.0, 0.0, 24.918]], "atoms": ["Os 2.74 5.15 0.71", "Os 2.74 11.61 0.79", "Os 2.74 1.12 1.65", "Os 1.37 7.16 1.73", "Os 2.74 9.35 2.27", "Os 1.37 3.47 2.31", "Os 1.37 11.57 3.06", "Os 2.74 5.63 3.36", "Os 1.37 1.23 3.93", "Os 1.37 7.94 4.12", "Os 2.74 3.41 4.69", "Os 2.74 10.12 4.87", "Os 1.37 5.68 5.60", "Os 1.37 12.37 5.64", "Os 2.74 7.86 6.43", "Os 1.37 1.98 6.49", "Os 1.37 10.14 7.16", "Os 2.74 4.17 7.34", "Os 2.74 12.37 7.93", "Os 1.37 6.41 8.22", "Os 2.74 1.96 8.85", "Os 2.74 8.66 8.91", "Os 1.37 4.18 9.60", "Os 1.37 10.94 9.67", "Os 1.37 0.47 10.55", "Os 2.74 6.45 10.58", "Os 1.37 8.79 11.11", "Os 2.74 2.60 11.42", "Os 2.74 10.84 11.99", "Os 1.37 4.79 12.12", "Os 1.37 7.47 13.17", "Os 1.37 1.01 13.25", "Os 1.37 11.50 14.11", "Os 2.74 5.46 14.19", "Os 1.37 3.27 14.73", "Os 2.74 9.15 14.77", "Os 2.74 1.05 15.52", "Os 1.37 6.99 15.82", "Os 2.74 11.38 16.38", "Os 2.74 4.68 16.58", "Os 1.37 9.20 17.15", "Os 1.37 2.50 17.33", "Os 2.74 6.94 18.06", "Os 2.74 0.25 18.09", "Os 1.37 4.76 18.89", "Os 2.74 10.63 18.95", "Os 2.74 2.48 19.62", "Os 1.37 8.45 19.80", "Os 1.37 0.25 20.39", "Os 2.74 6.21 20.68", "Os 1.37 10.66 21.31", "Os 1.37 3.95 21.37", "Os 2.74 8.44 22.06", "Os 2.74 1.68 22.13", "Os 2.74 12.15 23.00", "Os 1.37 6.17 23.04", "Os 2.74 3.83 23.57", "Os 1.37 10.02 23.88", "Os 1.37 1.78 24.44", "Os 2.74 7.83 24.58"]}, "run_times": ["search for the boundary's low forms, on the learned potential NEP89 (in LAMMPS) and the learned potential PET-MAD, 2 runs: 358 to 418 s each on 16 vCPUs (AMD EPYC).", "r²SCAN relaxation of the bulk, in our DFT code (2 atoms): 34 s on 16 vCPUs (AMD EPYC).", "r²SCAN relaxation of one form of the boundary, with single points of it and of the perfect crystal, in our DFT code, 3 runs (60 to 62 atoms): 360 to 816 s each on 16 vCPUs (AMD EPYC 9755, Intel Xeon).", "r²SCAN single points of the bicrystal and the perfect crystal, in our DFT code, 3 runs (60 to 62 atoms): 1,140 to 1,677 s each on 16 vCPUs (AMD EPYC 9R45, Intel Xeon).", "search for the weakest cut, on the learned potential PET-MAD (60 atoms): 80 s on 16 vCPUs (AMD EPYC).", "r²SCAN relaxation and single point of the cleaved cell, in our DFT code, 3 runs (36 to 60 atoms): 1,142 to 4,321 s each on 16 vCPUs (AMD EPYC, Intel Xeon, Intel Xeon Platinum 8259CL).", "PBEsol relaxation of the bulk, in our DFT code (2 atoms): 21 s on 16 vCPUs (AMD EPYC).", "PBEsol single points of the bicrystal and the perfect crystal, in our DFT code (60 atoms): 433 s on 16 vCPUs (Intel Xeon 6975P-C).", "PBEsol single point of the cleaved cell, in our DFT code (60 atoms): 1,484 s on 16 vCPUs (Intel Xeon).", "RPBE relaxation of the bulk, in our DFT code (2 atoms): 18 s on 16 vCPUs (AMD EPYC).", "RPBE single points of the bicrystal and the perfect crystal, in our DFT code (60 atoms): 310 s on 16 vCPUs (AMD EPYC).", "RPBE single point of the cleaved cell, in our DFT code (60 atoms): 627 s on 16 vCPUs (Intel Xeon).", "search for the perfect crystal's weakest flat cut, on the learned potential PET-MAD (36 atoms): 28 s on 8 vCPUs (AMD EPYC)."]}